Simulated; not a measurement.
{"formula": "AgHg2GaS4", "space_group": "I-42m", "property": "Seebeck coefficient against doping and temperature", "of": {"carriers": "holes"}, "method": {"name": "Boltzmann equation at a constant relaxation time, on HSE06's bands with spin–orbit coupling, as our own script fitted them to its levels and r²SCAN's", "program": "The DFT code and BoltzTraP2 26.3.1", "known_error": "In our tests on 16 doped crystals with gaps under 1 eV in r²SCAN, it missed 66 measured coefficients by 20 μV/K in the median, and nine in ten by under 70."}, "notes": ["BoltzTraP2 interpolated the bands from 235 k-points that symmetry leaves distinct, and misses further points near the edges by about 1 meV.", "Each mass is that of one parabolic band with as many holes and the same conductivity or Seebeck coefficient.", "The values without an axis are for grains of all orientations side by side.", "While one sign of carrier conducts, the coefficient depends on how the relaxation time changes with energy, and not on its length. The second set of values has scattering in proportion to the density of states, which in doped crystals missed measurements by more, nearly always falling short, and sometimes had the wrong sign.", "Doping only moves the Fermi level in the static crystal's bands, which is crude at 10²¹ per cm³. Phonon drag and polarons are left out, and whether the crystal can be so doped or so heated isn't calculated.", "The remaining notes are on the crystal's structure and ground state.", "r²SCAN puts Cu's and Ag's filled d levels too high, so such a compound's gap is typically 0.6 to 1.1 eV too narrow, and can close."], "caution": "Some of these results are doubtful; see the notes after them.", "structure": {"cell": {"a": 5.841, "c": 11.124}, "sites": [["Ag", "2a", 0, 0, 0], ["Hg", "4d", 0, 0.5, 0.25], ["Ga", "2b", 0, 0, 0.5], ["S", "8i", 0.2304, 0.2304, 0.3856]], "relaxed_in": "r²SCAN", "starting_structure": "a calculated one, made by putting other elements into a structure from the Materials Project or the Crystallography Open Database and relaxing it with the learned potential PET-OMat"}, "values": {"net_doping_per_cm3": [1e+18, 1e+19, 1e+20, 1e+21], "seebeck_coefficient_microvolt_per_K": {"300 K": [592, 395, 211, 82], "600 K": [704, 506, 312, 142], "900 K": [751, 564, 367, 182]}, "seebeck_coefficient_with_scattering_by_density_of_states_microvolt_per_K": {"300 K": [506, 312, 140, 27], "600 K": [620, 423, 231, 77], "900 K": [137, 482, 296, 126]}, "seebeck_coefficient_by_axis_microvolt_per_K": {"a": {"300 K": [599, 402, 214, 82], "600 K": [706, 508, 314, 144], "900 K": [753, 566, 369, 183]}, "c": {"300 K": [579, 383, 205, 80], "600 K": [699, 501, 308, 139], "900 K": [747, 560, 363, 178]}}, "conductivity_over_relaxation_time_1e18_per_ohm_m_s": {"300 K": [0.027, 0.27, 2.6, 22], "600 K": [0.023, 0.23, 2.3, 20], "900 K": [0.02, 0.2, 2.0, 18]}, "conductivity_over_relaxation_time_by_axis_1e18_per_ohm_m_s": {"a": {"300 K": [0.026, 0.26, 2.6, 22], "600 K": [0.023, 0.23, 2.3, 20], "900 K": [0.02, 0.2, 2.0, 18]}, "c": {"300 K": [0.029, 0.29, 2.7, 22], "600 K": [0.023, 0.23, 2.3, 20], "900 K": [0.02, 0.2, 1.9, 17]}}, "undoped_seebeck_coefficient_microvolt_per_K": {"900 K": -509}, "undoped_seebeck_coefficient_with_scattering_by_density_of_states_microvolt_per_K": {"900 K": -627}, "undoped_seebeck_coefficient_by_axis_microvolt_per_K": {"a": {"900 K": -508}, "c": {"900 K": -511}}, "undoped_conductivity_over_relaxation_time_1e18_per_ohm_m_s": {"900 K": 0.0052}, "undoped_conductivity_over_relaxation_time_by_axis_1e18_per_ohm_m_s": {"a": {"900 K": 0.0052}, "c": {"900 K": 0.0052}}, "undoped_carriers_of_each_sign_per_cm3": {"900 K": 2.7e+16}, "fermi_level_below_the_valence_band_top_eV": {"300 K": [-0.11, -0.05, 0.02, 0.14], "600 K": [-0.28, -0.16, -0.04, 0.12], "900 K": [-0.49, -0.31, -0.13, 0.08]}, "conductivity_mass_in_electron_masses": {"300 K": [1.0, 1.0, 1.1, 1.3], "600 K": [1.2, 1.2, 1.2, 1.4], "900 K": [1.4, 1.4, 1.4, 1.6]}, "seebeck_mass_in_electron_masses": {"300 K": [2.1, 2.2, 2.3, 2.8], "600 K": [2.6, 2.6, 2.6, 2.8], "900 K": [2.7, 2.7, 2.7, 2.7]}, "highest_power_factor_over_relaxation_time_1e10_W_per_m_K2_s": {"300 K": 15, "600 K": 41, "900 K": 59}, "doping_at_that_power_factor_per_cm3": {"300 K": 8e+20, "600 K": 1e+21, "900 K": 1e+21}, "seebeck_coefficient_at_that_power_factor_microvolt_per_K": {"300 K": 90, "600 K": 142, "900 K": 182}, "with_a_coefficient_of_at_least_100_microvolt_per_K": {"highest_power_factor_over_relaxation_time_1e10_W_per_m_K2_s": {"300 K": 15}, "doping_at_that_power_factor_per_cm3": {"300 K": 6e+20}, "seebeck_coefficient_at_that_power_factor_microvolt_per_K": {"300 K": 100}}, "gap_of_these_bands_eV": 1.2}, "ground_state": {"method": "r²SCAN", "program": "dft", "energy_above_hull_meV_per_atom": 18, "magnetic_order": "none"}, "notes_on_the_results": {"notes": ["The bands are r²SCAN's, corrected by a fit to HSE06's own levels at 53 k-points. Near the edges the fit misses a point that is left out of it by about 4 meV, on average.", "The bands have a gap of 1.20 eV, against a gap of 0.51 eV in r²SCAN with spin–orbit coupling.", "Within 0.3 eV of their top, the valence bands have maxima at Γ (one valley), at Γ (one valley, 0.10 eV lower), at Γ (one valley, 0.12 eV lower) and at a point near k = (0.54, 0, 0.01) (4 valleys, in one spin–orbit branch, 0.18 eV lower). Here k is in the reciprocal axes of the conventional cell. Valleys with a barrier of under 15 meV between them count as one. Where the coupling parts the spins, a valley that is named for a point may lie beside it.", "The undoped crystal's own electrons and holes change the coefficient by 10 μV/K or more up to 10¹⁸ per cm³ at 900 K, and the second set's often at heavier doping and lower temperature too. Those values hang on the gap, and on giving electrons and holes the same relaxation time.", "The undoped values hang on the gap, and the coefficient above all on the assumption that electrons and holes have the same relaxation time. At 900 K they hold only for a perfect crystal, since a real one's defects can outnumber so few carriers. At 300 and 600 K the gap is too wide for the sums to give them.", "The highest power factor is sought among the dopings of 10¹⁷ to 10²¹ per cm³ that give the coefficient the carriers' own sign, and leave the Fermi level within 0.5 eV of the gap. At 600 and 900 K it is still rising at one of those limits. At 300 K its coefficient is under 100 μV/K in size, so the carriers' own conduction of heat would leave a poor thermoelectric."]}, "run_times": {"this_property": ["r²SCAN+SOC single point with band energies, 5 runs (8 atoms, 5×5×5 k-mesh): from 12 s (bands at 19 k-points) to 32 s (bands at 100 k-points) on 16 vCPUs (AMD EPYC), summing to 1.7 min.", "r²SCAN+SOC single point with band energies (8 atoms, 5×5×5 k-mesh, bands at 5 k-points): 31 s on 4 vCPUs (AMD EPYC).", "Gaussian-process model of a hybrid's correction to the bands, 3 runs: 1 to 2 s each on 4 vCPUs (AMD EPYC), summing to 5 s.", "HSE06+SOC single point with band energies, 2 runs (8 atoms, 16 k-points, light settings): 3.1 min (bands at 20 k-points) and 3.3 min (bands at 28 k-points) on 16 vCPUs (AMD EPYC).", "BoltzTraP2, band interpolation and Boltzmann transport (8 atoms, 10 bands, 235 irreducible k-points): 9 s on 4 vCPUs (AMD EPYC).", "BoltzTraP2, band interpolation and search for valleys (8 atoms, 10 bands, 235 irreducible k-points): 8 s on 4 vCPUs (AMD EPYC).", "Together these used 2.2 vCPU-hours."]}}